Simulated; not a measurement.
{"formula": "MgGeP", "space_group": "P-3m1", "property": "optical response and colour of a metal", "method": {"name": "r²SCAN", "program": "dft", "known_error": "In our tests on 21 metals, its reflectance near 633 nm missed the measured one by 4 percentage points in the median, but by 19 to 28 in copper, TiN and AuAl₂, and in an earlier test by 38 in VN."}, "notes": ["The spectrum is that of independent particles, without local fields or spin–orbit coupling. The free electrons' damping isn't calculated, but taken as 0.1 eV. The transitions between bands are smeared by 0.1 eV, and their lifetimes, which would smooth peaks and dips, are left out.", "A reflectance is a flat surface's at normal incidence, and the colour is that of its mirror reflection in daylight. They and ε are means over polarisations. The film is free-standing and has that mean ε, and the sunlight is AM1.5G. The sphere is far smaller than the wavelength, and a value for a range is a mean over photon energy. The dip is the lowest clear local minimum from 390 to 750 nm, and its place is only rough."], "caution": "Some of these results are doubtful; see the notes after them.", "structure": {"cell": {"a": 4.247, "c": 8.658}, "sites": [["Mg", "2d", "1/3", "2/3", 0.1279], ["Ge", "2d", "1/3", "2/3", 0.5468], ["P", "2d", "1/3", "2/3", 0.816]], "relaxed_in": "r²SCAN", "starting_structure": "a calculated one from the Alexandria database"}, "values": {"unscreened_plasma_energy_of_free_electrons_eV": null, "polarisation_of_plasmon_and_onset": "none, as they are those of the mean ε", "lowest_plasmon_eV": null, "interband_onset_eV": null, "reflectance_percent": {"450 nm": 32, "550 nm": 29, "633 nm": 24, "650 nm": 24}, "permittivity_at_633_nm": {"ε1": 8.8, "ε2": 2.2}, "dip_in_reflectance": {"wavelength_nm": 650, "reflectance_percent": 24}, "interband_ε2": {"0.5 eV": 3.3, "0.75 eV": 3.9, "1 eV": 6.5, "1.25 eV": 7.1, "1.5 eV": 5.8, "2 eV": 2.1, "3 eV": 6.2, "5 eV": 12}, "colour_CIELAB": {"L*": 60, "a*": -3, "b*": -6, "C*": 6}, "sunlight_absorbed_by_an_opaque_piece_percent": 68, "daylight_through_a_10_nm_film_percent": 61, "width_of_hyperbolic_range_eV": 0.0, "absorption_of_a_small_sphere_in_water_um2_per_um3": {"400 to 700 nm": 5.1, "700 to 1350 nm": 5.0}, "mean_interband_ε2_from_800_to_2500_nm": 5.5}, "ground_state": {"method": "r²SCAN", "program": "dft", "energy_above_hull_meV_per_atom": 109, "magnetic_order": "none"}, "notes_on_the_results": {"notes": ["In this method it is a semimetal, whose few free carriers depend on how the Fermi level is smeared. Their plasma energy comes out about 0.9 eV (1.0 across c and 0.6 along c), which is too rough to count as a value, and the plasmon gets none either.", "Up to 8 eV, the mean ε₂ of the transitions between bands has local peaks of 7.3 at 1.3 eV and 21 at 3.8 eV. It is already over 1 at 0.3 eV, the lowest energy that is looked at, so no onset is given.", "At 633 nm, by axis, ε is 5.0 + 2.6i across c and 16 + 1.3i along c. Depending on the polarisation, it reflects 18% across c and 37% along c, a contrast of 19 points.", "Between 0.5 and 5 eV, a small sphere of it in water absorbs with its most prominent peak at 1.76 eV, where its cross-section for each volume is 8.6 μm² per μm³ and ε is 3.6 + 5.3i for the polarisation that absorbs most. By 5 eV that cross-section has risen further, to 35. The sphere's plasmon needs ε₁ near −3.5 and a small ε₂.", "From 4.03 eV to 5.63 eV, ε₁ is negative for one polarisation and positive for another. But to count as hyperbolic it has to be larger in size than ε₂ in both, and no such range is 0.05 eV wide. Within that stretch it comes nearest at 4.54 eV, where ε is 5.4 + 9.4i across c and −10 + 18i along c.", "The remaining notes are on the crystal's structure and ground state.", "The crystal's relaxation began in space group C2/m with 6 atoms in the primitive cell, and ended within 0.03 Å of the higher symmetry of space group P-3m1."]}, "run_times": {"this_property": ["r²SCAN single point with independent-particle optics (6 atoms, 432 k-points, 216-point k-mesh for the optics, 69 bands, k·p interpolation between the k-points): 43 s on 4 vCPUs (Intel Xeon)."]}}